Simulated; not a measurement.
{"material": "amorphous Ge₃₈S₆₂", "family": "infrared chalcogenide glasses", "design": {"base": "S", "second": "Ge", "second_percent": 38, "third": null, "third_percent": 0, "fourth": null, "fourth_percent": 0}, "nominal_atomic_percent": {"Ge": 38.0, "S": 62.0}, "method": "One cell of this glass, which learned potentials quenched from the melt and DFT then relaxed. One cell's values scatter about the glass's. The melts were cooled under a load, which was chosen to bring six trial glasses near their measured densities. So fast a quench leaves more disorder than a real glass has, and the composition may really crystallise or unmix. VASP then calculated the cells in r²SCAN+rVV10 at one k-point, without spin. A cell counts as relaxed if no force is over 0.15 eV/Å. A learned potential proposes how the ions follow a strain or a field, and directions in which it slides are pinned. That can leave one cell's modulus a fifth too high. The moduli are Voigt's averages, an upper bound. Neighbours are counted within 0.4 Å of the sum of their covalent radii but not across four-membered rings, and their means are over the atoms. The mean bond length averages each kind of bond's median. The formation energy is from the elements' crystals and molecules, whose runs had their own cutoff and k-meshes, with no correction. The electrons' responses are plain r²SCAN's. The spectrum is of independent electrons on a finer mesh, with the empty bands raised by HSE06's shift. Tauc's line is fitted where α is 100,000 to 400,000 per cm. The index is at 1550 nm, from that spectrum alone. The index leaves out the defects' absorption, below the Tauc gap or under 0.25 eV in r²SCAN. A nearly gapless cell's index can be a fifth from the others'.", "check_against_measurements": {"summary": "Against measurements on chalcogenide films and glasses, this method's mean error, and its root-mean-square error in a change, were: density 3% low and 4% (32 cases, and 1 with no value); Young's modulus 14% low and 20% (32 cases); index 7% high and 11% (18 cases); dielectric constant κ 4% high and 24% (8 cases, and 2 with no value); Tauc gap 22% low and 29% (27 cases). Over amorphous materials of all sorts, they were 1% high and 2% for 50 bond lengths, and 1% high and 13% for 53 coordination numbers. Between like materials the Tauc gap did no better than predicting no change. There were too few cases to judge dielectric constant κ. No formation energy or thermal conductivity was compared.", "properties": {"density": {"bar": "met", "least_change_taken_as_resolved": "10%"}, "Young's modulus": {"bar": "missed, with an error in a change of 20%, against a bar of 13% and 44% for predicting no change", "least_change_taken_as_resolved": "22%"}, "refractive index": {"bar": "missed, with an error in a change of 11%, against a bar of 3.5% and 22% for predicting no change", "least_change_taken_as_resolved": "13%"}, "mean bond length": {"bar": "missed, with an error in a change of 2.7% among films, against a bar of 2% and 22% for predicting no change", "least_change_taken_as_resolved": "4%"}, "mean coordination number": {"bar": "missed, with an error in a change of 13% (15% among films), against a bar of 10% and 69% for predicting no change", "least_change_taken_as_resolved": "17%"}}, "failed": {"Tauc gap, between like materials": "an error in a change of 29%, against a bar of 9% and 24% for predicting no change"}}, "atoms_in_the_cell": {"Ge": 38, "S": 62}, "density_g_per_cm3": 2.99, "youngs_modulus_gpa": 22.001, "mean_coordination": 2.72, "mean_bond_length_angstrom": 2.252, "formation_energy_ev_per_atom": -0.268, "bulk_modulus_gpa": 16.16, "shear_modulus_gpa": 8.641, "failures": [], "structure_from_the_learned_potential": {"cubic_cell_side_angstrom": 13.769, "positions_angstrom": {"Ge": [[1.144, 6.919, 8.421], [1.772, 0.805, 6.9], [10.768, 9.393, 5.325], [1.027, 1.175, 10.31], [2.553, 12.297, 7.352], [11.992, 7.718, 10.606], [9.312, 2.57, 6.075], [10.16, 13.169, 9.563], [1.726, 5.123, 2.108], [7.678, 7.339, 8.426], [12.719, 6.88, 2.947], [4.5, 9.066, 12.887], [5.776, 0.649, 4.355], [0.916, 2.424, 1.689], [0.64, 12.351, 4.412], [9.645, 5.548, 4.028], [5.858, 9.152, 2.21], [1.228, 8.804, 11.422], [4.643, 9.035, 4.813], [7.591, 8.715, 11.443], [5.285, 11.292, 5.721], [1.412, 11.593, 9.367], [9.808, 4.81, 7.801], [9.964, 2.784, 12.835], [8.726, 5.372, 10.993], [4.592, 6.455, 7.001], [7.94, 13.311, 6.86], [4.283, 2.917, 1.755], [7.427, 1.267, 1.091], [13.75, 12.977, 0.649], [6.678, 11.545, 13.701], [11.344, 1.297, 11.464], [2.248, 3.844, 8.499], [10.649, 5.661, 1.094], [12.901, 10.602, 9.388], [6.205, 4.695, 4.129], [12.588, 10.178, 2.529], [10.383, 12.158, 3.062]], "S": [[6.973, 5.647, 9.668], [12.538, 8.592, 8.46], [4.529, 11.251, 13.22], [4.34, 12.75, 4.236], [8.259, 10.582, 12.441], [1.214, 11.83, 2.372], [1.71, 10.939, 5.789], [10.69, 12.93, 11.716], [4.66, 11.772, 7.806], [5.412, 8.544, 10.932], [5.827, 8.22, 7.595], [8.741, 7.04, 12.46], [3.54, 5.709, 8.888], [7.567, 0.303, 3.095], [12.966, 1.093, 1.824], [11.788, 4.76, 2.872], [2.383, 8.437, 13.289], [6.592, 8.151, 4.066], [1.864, 12.998, 11.043], [3.184, 7.535, 5.666], [12.274, 11.537, 4.611], [6.875, 13.702, 13.161], [1.154, 7.132, 2.769], [12.32, 7.689, 4.96], [3.916, 5.124, 1.704], [9.568, 1.906, 1.071], [11.221, 4.622, 13.002], [8.657, 8.998, 9.495], [8.107, 3.377, 11.754], [3.067, 2.614, 6.822], [8.4, 3.44, 4.197], [13.425, 1.929, 11.896], [9.85, 0.392, 6.029], [2.518, 9.691, 9.855], [11.179, 3.814, 6.356], [0.286, 4.724, 8.086], [11.679, 11.77, 1.058], [3.765, 9.549, 2.821], [2.848, 1.394, 1.05], [10.859, 1.491, 9.31], [11.839, 7.564, 1.002], [2.628, 2.736, 10.406], [0.692, 4.235, 0.368], [9.086, 6.701, 6.84], [8.249, 3.231, 7.897], [5.866, 7.873, 0.422], [11.145, 11.571, 8.379], [4.703, 2.609, 3.978], [8.626, 5.794, 1.854], [7.547, 11.419, 5.726], [7.075, 11.01, 2.041], [10.149, 9.751, 3.11], [0.05, 0.998, 8.321], [0.678, 0.732, 4.947], [7.974, 13.001, 9.076], [6.328, 1.05, 6.479], [10.689, 5.212, 9.813], [5.77, 4.718, 6.406], [13.054, 9.996, 11.664], [6.203, 3.082, 0.688], [0.52, 6.764, 10.812], [1.286, 3.541, 3.6]]}}, "structure_relaxed_by_dft": {"cubic_cell_side_angstrom": 13.814, "positions_angstrom": {"Ge": [[1.026, 7.242, 8.502], [1.725, 0.706, 6.994], [10.92, 9.459, 5.395], [0.997, 1.261, 10.289], [2.335, 12.164, 7.571], [12.405, 7.728, 11.105], [9.256, 2.623, 6.057], [10.197, 13.268, 9.308], [1.696, 5.099, 2.11], [7.705, 7.431, 8.399], [12.738, 6.853, 2.984], [4.785, 8.892, 13.035], [5.732, 0.682, 4.345], [0.884, 2.382, 1.704], [0.71, 12.325, 4.384], [9.605, 5.561, 3.974], [6.052, 9.218, 2.272], [1.534, 8.665, 11.682], [4.688, 9.137, 4.836], [7.756, 8.793, 11.432], [5.185, 11.401, 5.796], [1.066, 11.534, 9.654], [9.801, 4.865, 7.805], [9.958, 2.767, 12.803], [8.824, 5.443, 10.962], [4.573, 6.494, 6.994], [7.881, 13.408, 6.826], [4.266, 2.922, 1.723], [7.398, 1.246, 1.067], [13.752, 12.946, 0.616], [6.745, 11.554, 13.741], [11.292, 1.3, 11.359], [2.122, 3.984, 8.417], [10.693, 5.592, 1.07], [12.305, 10.744, 9.889], [6.182, 4.75, 4.125], [12.564, 10.132, 2.486], [10.407, 12.167, 3.055]], "S": [[7.049, 5.719, 9.653], [12.595, 8.61, 8.879], [4.617, 11.091, 13.333], [4.275, 12.837, 4.263], [8.376, 10.659, 12.471], [1.265, 11.832, 2.322], [1.769, 10.905, 5.752], [10.621, 12.988, 11.521], [4.562, 11.837, 7.872], [5.593, 8.522, 11.013], [5.798, 8.272, 7.622], [8.904, 7.114, 12.435], [3.551, 5.744, 8.848], [7.558, 0.359, 3.108], [12.999, 1.027, 1.84], [11.778, 4.732, 2.904], [2.817, 8.002, 13.408], [6.728, 8.322, 4.199], [2.12, 13.246, 10.849], [3.242, 7.576, 5.574], [12.361, 11.534, 4.541], [6.725, 13.732, 13.223], [1.135, 7.113, 2.779], [12.364, 7.649, 5.009], [3.893, 5.127, 1.685], [9.563, 1.807, 0.978], [11.298, 4.555, 13.035], [8.732, 9.091, 9.441], [8.109, 3.489, 11.792], [3.006, 2.563, 6.9], [8.358, 3.459, 4.156], [13.371, 1.821, 11.934], [9.8, 0.45, 5.984], [2.602, 9.868, 10.154], [11.137, 3.86, 6.318], [0.26, 5.0, 7.865], [11.65, 11.77, 1.027], [3.915, 9.586, 2.776], [2.836, 1.38, 1.034], [10.81, 1.613, 9.23], [11.862, 7.502, 1.023], [2.385, 3.016, 10.429], [0.657, 4.196, 0.372], [9.097, 6.764, 6.805], [8.196, 3.315, 7.87], [6.247, 7.852, 0.552], [11.267, 11.875, 8.011], [4.664, 2.643, 3.95], [8.642, 5.703, 1.762], [7.457, 11.504, 5.721], [7.204, 11.122, 2.053], [10.188, 9.759, 3.169], [13.773, 1.116, 8.326], [0.709, 0.641, 4.971], [7.958, 13.166, 9.025], [6.279, 1.113, 6.465], [10.739, 5.265, 9.783], [5.729, 4.738, 6.385], [13.492, 9.565, 12.372], [6.205, 3.089, 0.672], [0.835, 6.668, 10.877], [1.265, 3.513, 3.611]]}}, "run_times": ["melt and quench on a learned NEP in LAMMPS, and an anneal on PET-MAD-S 1.6, 6 runs (100 atoms): 1,472 to 1,489 s each on 4 vCPUs (AMD EPYC).", "r²SCAN+rVV10 relaxation in VASP, 6 runs (100 atoms): 249 to 1,315 s each on 16 vCPUs (AMD EPYC).", "r²SCAN response to a field in VASP, 4 runs (100 atoms): 915 to 2,275 s each on 16 vCPUs (AMD EPYC, Intel Xeon).", "r²SCAN+rVV10 force constants in VASP, 4 runs (100 atoms): 551 to 706 s each on 16 vCPUs (AMD EPYC, Intel Xeon).", "r²SCAN+rVV10 elastic constants in VASP, 6 runs (100 atoms): 614 to 1,241 s each on 16 vCPUs (AMD EPYC, Intel Xeon).", "HSE06 levels in VASP, 4 runs (100 atoms): 120 to 204 s each on 16 vCPUs (AMD EPYC).", "r²SCAN optical spectrum in VASP, 4 runs (100 atoms): 381 to 603 s each on 16 vCPUs (AMD EPYC)."]}